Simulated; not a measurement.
{"series": "A free film of a compound in the phase rock salt (Fm-3m) with (100) faces, 4 layers of cations thick, at its crystal's own lattice, bare", "what_changes": "the compound", "about": "These values are gathered from the members' own records, and the series may have further members that aren't given here. A pair of members is compared in the methods that have both. The methods disagree on it if two put it in opposite orders, each by more than any stated margin, and it's otherwise too close to tell if one is within that margin. Signs are counted likewise. A percentage is null where the mean size is within the margin. Agreement between methods doesn't show that they're right.", "quantities": [{"quantity": "the mean surface energy of its two faces, in J/m²", "methods_and_checks": ["Single points, in VASP unless another code is named, on r²SCAN+rVV10 structures that the learned potential PET-MAD searched, at 0 K with static nuclei. One-shot HSE06 is HSE06's energy and levels on r²SCAN+rVV10's orbitals, without self-consistency. r²SCAN+rVV10's bare surface energies, as means over Wulff shapes, against 17 measured on oxides, nearly all by calorimetry on powders: 28% off on average (our mark is 25%), and 7 are too large in size; the changes between them are 79% off (mark 50%), and 37 of 49 go the right way. This missed our marks. The measurements disagree too: monoclinic ZrO2 has 3.45 J/m² by its heat of solution (Radha et al., 2009), and 1.93 by that of adsorbing water (Drazin and Castro, 2015). r²SCAN+rVV10's shifts of the outer atoms, against 18 from diffraction on TiO2, Al2O3, MgO and ZnO: 64% off on average (our mark is 40%), and 12 are too large in size; 16 of 18 have the right sign. This missed our marks. A search with twice the effort, from another seed, found a lower form, by over 0.02 J/m², in 0 of 40 bare films that keep their phase. The largest gain was 0.00 J/m², or 0% of their mean surface energy. The records give the forms so found, but a film with no such start may have missed as much."], "members": [{"member": "AlN", "r²SCAN+rVV10": 1.807, "r²SCAN": 1.541, "PBEsol": 1.513, "LDA": 1.71, "one-shot HSE06": 1.489, "HSE06": 1.489}, {"member": "GaN", "r²SCAN+rVV10": 1.394, "r²SCAN": 1.09, "PBEsol": 1.044, "LDA": 1.254, "one-shot HSE06": 1.024, "HSE06": 1.022}, {"member": "ZnO", "r²SCAN+rVV10": 1.08, "r²SCAN": 0.827, "PBEsol": 0.74, "LDA": 0.969, "one-shot HSE06": 0.66, "HSE06": 0.654}, {"member": "MgO", "r²SCAN+rVV10": 1.279, "r²SCAN": 1.096, "PBEsol": 0.999, "LDA": 1.196, "one-shot HSE06": 0.98, "HSE06": 0.977, "PBEsol in Quantum ESPRESSO": 0.985}], "agreement": {"margin": 0.02, "all methods": {"on_each_member's_sign": {"agree": 4, "disagree": 0}, "on_each_pair's_order": {"agree": 5, "disagree": 0, "too_close_to_tell": 1}}, "r²SCAN against r²SCAN+rVV10": {"on_each_member's_sign": {"agree": 4, "disagree": 0}, "on_each_pair's_order": {"agree": 5, "disagree": 0, "too_close_to_tell": 1}, "mean_difference": -0.251, "mean_absolute_difference_as_percent_of_the_mean_size": 18.1, "mean_absolute_difference_in_changes_between_members_as_percent_of_their_mean_size": 16.4}, "PBEsol against r²SCAN+rVV10": {"on_each_member's_sign": {"agree": 4, "disagree": 0}, "on_each_pair's_order": {"agree": 6, "disagree": 0}, "mean_difference": -0.316, "mean_absolute_difference_as_percent_of_the_mean_size": 22.7, "mean_absolute_difference_in_changes_between_members_as_percent_of_their_mean_size": 11.1}, "LDA against r²SCAN+rVV10": {"on_each_member's_sign": {"agree": 4, "disagree": 0}, "on_each_pair's_order": {"agree": 6, "disagree": 0}, "mean_difference": -0.108, "mean_absolute_difference_as_percent_of_the_mean_size": 7.8, "mean_absolute_difference_in_changes_between_members_as_percent_of_their_mean_size": 8.1}, "one-shot HSE06 against r²SCAN+rVV10": {"on_each_member's_sign": {"agree": 4, "disagree": 0}, "on_each_pair's_order": {"agree": 6, "disagree": 0}, "mean_difference": -0.352, "mean_absolute_difference_as_percent_of_the_mean_size": 25.3, "mean_absolute_difference_in_changes_between_members_as_percent_of_their_mean_size": 18.1}, "HSE06 against r²SCAN+rVV10": {"on_each_member's_sign": {"agree": 4, "disagree": 0}, "on_each_pair's_order": {"agree": 6, "disagree": 0}, "mean_difference": -0.354, "mean_absolute_difference_as_percent_of_the_mean_size": 25.5, "mean_absolute_difference_in_changes_between_members_as_percent_of_their_mean_size": 18.6}}}, {"quantity": "the film's energy over the compound's usual crystal, in meV per cation", "methods_and_checks": ["Single points, in VASP unless another code is named, on r²SCAN+rVV10 structures that the learned potential PET-MAD searched, at 0 K with static nuclei. One-shot HSE06 is HSE06's energy and levels on r²SCAN+rVV10's orbitals, without self-consistency. r²SCAN+rVV10's bare surface energies, as means over Wulff shapes, against 17 measured on oxides, nearly all by calorimetry on powders: 28% off on average (our mark is 25%), and 7 are too large in size; the changes between them are 79% off (mark 50%), and 37 of 49 go the right way. This missed our marks. The measurements disagree too: monoclinic ZrO2 has 3.45 J/m² by its heat of solution (Radha et al., 2009), and 1.93 by that of adsorbing water (Drazin and Castro, 2015). r²SCAN+rVV10's shifts of the outer atoms, against 18 from diffraction on TiO2, Al2O3, MgO and ZnO: 64% off on average (our mark is 40%), and 12 are too large in size; 16 of 18 have the right sign. This missed our marks. A search with twice the effort, from another seed, found a lower form, by over 0.02 J/m², in 0 of 40 bare films that keep their phase. The largest gain was 0.00 J/m², or 0% of their mean surface energy. The records give the forms so found, but a film with no such start may have missed as much."], "members": [{"member": "AlN", "r²SCAN+rVV10": 747.0, "r²SCAN": 721.5, "PBEsol": 590.6, "LDA": 621.5, "one-shot HSE06": 691.7, "HSE06": 690.6}, {"member": "GaN", "r²SCAN+rVV10": 1254.7, "r²SCAN": 1232.1, "PBEsol": 1163.2, "LDA": 1220.5, "one-shot HSE06": 1255.9, "HSE06": 1251.5}, {"member": "ZnO", "r²SCAN+rVV10": 453.7, "r²SCAN": 437.3, "PBEsol": 435.9, "LDA": 490.9, "one-shot HSE06": 443.6, "HSE06": 450.6}, {"member": "MgO", "r²SCAN+rVV10": 349.8, "r²SCAN": 299.8, "PBEsol": 273.3, "LDA": 327.2, "one-shot HSE06": 268.0, "HSE06": 267.1}], "agreement": {"margin": 3.0, "all methods": {"on_each_member's_sign": {"agree": 4, "disagree": 0}, "on_each_pair's_order": {"agree": 6, "disagree": 0}}, "r²SCAN against r²SCAN+rVV10": {"on_each_member's_sign": {"agree": 4, "disagree": 0}, "on_each_pair's_order": {"agree": 6, "disagree": 0}, "mean_difference": -28.6, "mean_absolute_difference_as_percent_of_the_mean_size": 4.1, "mean_absolute_difference_in_changes_between_members_as_percent_of_their_mean_size": 3.4}, "PBEsol against r²SCAN+rVV10": {"on_each_member's_sign": {"agree": 4, "disagree": 0}, "on_each_pair's_order": {"agree": 6, "disagree": 0}, "mean_difference": -85.5, "mean_absolute_difference_as_percent_of_the_mean_size": 12.2, "mean_absolute_difference_in_changes_between_members_as_percent_of_their_mean_size": 14.3}, "LDA against r²SCAN+rVV10": {"on_each_member's_sign": {"agree": 4, "disagree": 0}, "on_each_pair's_order": {"agree": 6, "disagree": 0}, "mean_difference": -36.3, "mean_absolute_difference_as_percent_of_the_mean_size": 7.8, "mean_absolute_difference_in_changes_between_members_as_percent_of_their_mean_size": 16.6}, "one-shot HSE06 against r²SCAN+rVV10": {"on_each_member's_sign": {"agree": 4, "disagree": 0}, "on_each_pair's_order": {"agree": 6, "disagree": 0}, "mean_difference": -36.5, "mean_absolute_difference_as_percent_of_the_mean_size": 5.3, "mean_absolute_difference_in_changes_between_members_as_percent_of_their_mean_size": 9.8}, "HSE06 against r²SCAN+rVV10": {"on_each_member's_sign": {"agree": 4, "disagree": 0}, "on_each_pair's_order": {"agree": 6, "disagree": 0}, "mean_difference": -36.3, "mean_absolute_difference_as_percent_of_the_mean_size": 5.2, "mean_absolute_difference_in_changes_between_members_as_percent_of_their_mean_size": 9.7}}}, {"quantity": "the film's gap, in eV", "methods_and_checks": ["Single points, in VASP unless another code is named, on r²SCAN+rVV10 structures that the learned potential PET-MAD searched, at 0 K with static nuclei. One-shot HSE06 is HSE06's energy and levels on r²SCAN+rVV10's orbitals, without self-consistency. The crystals' ionisation energies in HSE06, one-shot or self-consistent, against 9 from photoemission on oxides and GaN: 7% off on average (our mark is 10%), and 3 are too large in size; the changes between them are 71% off (mark 50%), and 24 of 27 go the right way. This missed our marks. A search with twice the effort, from another seed, found a lower form, by over 0.02 J/m², in 0 of 40 bare films that keep their phase. The largest gain was 0.00 J/m², or 0% of their mean surface energy. The records give the forms so found, but a film with no such start may have missed as much. One-shot gaps are wider than self-consistent ones by 10% in TiO2, 32% in CeO2, and within 5% of them in our other compounds that had both."], "members": [{"member": "AlN", "r²SCAN+rVV10": 3.77, "one-shot HSE06": 4.42, "HSE06": 4.36}, {"member": "GaN", "r²SCAN+rVV10": 0.75, "one-shot HSE06": 1.44, "HSE06": 1.45}, {"member": "ZnO", "r²SCAN+rVV10": 1.35, "one-shot HSE06": 2.52, "HSE06": 2.44}, {"member": "MgO", "r²SCAN+rVV10": 4.18, "one-shot HSE06": 5.02, "HSE06": 4.96}], "agreement": {"margin": 0.05, "all methods": {"on_each_member's_sign": {"agree": 4, "disagree": 0}, "on_each_pair's_order": {"agree": 6, "disagree": 0}}, "one-shot HSE06 against r²SCAN+rVV10": {"on_each_member's_sign": {"agree": 4, "disagree": 0}, "on_each_pair's_order": {"agree": 6, "disagree": 0}, "mean_difference": 0.837, "mean_absolute_difference_as_percent_of_the_mean_size": 33.3, "mean_absolute_difference_in_changes_between_members_as_percent_of_their_mean_size": 13.5}, "HSE06 against r²SCAN+rVV10": {"on_each_member's_sign": {"agree": 4, "disagree": 0}, "on_each_pair's_order": {"agree": 6, "disagree": 0}, "mean_difference": 0.79, "mean_absolute_difference_as_percent_of_the_mean_size": 31.4, "mean_absolute_difference_in_changes_between_members_as_percent_of_their_mean_size": 12.4}}}, {"quantity": "the crystal's ionisation energy through the film's faces, as their mean, in eV", "methods_and_checks": ["Single points, in VASP unless another code is named, on r²SCAN+rVV10 structures that the learned potential PET-MAD searched, at 0 K with static nuclei. One-shot HSE06 is HSE06's energy and levels on r²SCAN+rVV10's orbitals, without self-consistency. The crystals' ionisation energies in HSE06, one-shot or self-consistent, against 9 from photoemission on oxides and GaN: 7% off on average (our mark is 10%), and 3 are too large in size; the changes between them are 71% off (mark 50%), and 24 of 27 go the right way. This missed our marks. A search with twice the effort, from another seed, found a lower form, by over 0.02 J/m², in 0 of 40 bare films that keep their phase. The largest gain was 0.00 J/m², or 0% of their mean surface energy. The records give the forms so found, but a film with no such start may have missed as much. One-shot gaps are wider than self-consistent ones by 10% in TiO2, 32% in CeO2, and within 5% of them in our other compounds that had both."], "members": [{"member": "AlN", "r²SCAN+rVV10": 4.81, "one-shot HSE06": 5.36, "HSE06": 5.21}, {"member": "GaN", "r²SCAN+rVV10": 4.78, "one-shot HSE06": 5.24, "HSE06": 5.06}, {"member": "ZnO", "r²SCAN+rVV10": 5.29, "one-shot HSE06": 6.3, "HSE06": 5.94}, {"member": "MgO", "r²SCAN+rVV10": 5.46, "one-shot HSE06": 6.24, "HSE06": 6.06}], "agreement": {"margin": 0.05, "all methods": {"on_each_member's_sign": {"agree": 4, "disagree": 0}, "on_each_pair's_order": {"agree": 4, "disagree": 1, "too_close_to_tell": 1}}, "one-shot HSE06 against r²SCAN+rVV10": {"on_each_member's_sign": {"agree": 4, "disagree": 0}, "on_each_pair's_order": {"agree": 4, "disagree": 1, "too_close_to_tell": 1}, "mean_difference": 0.7, "mean_absolute_difference_as_percent_of_the_mean_size": 13.8, "mean_absolute_difference_in_changes_between_members_as_percent_of_their_mean_size": 74.6}, "HSE06 against r²SCAN+rVV10": {"on_each_member's_sign": {"agree": 4, "disagree": 0}, "on_each_pair's_order": {"agree": 5, "disagree": 0, "too_close_to_tell": 1}, "mean_difference": 0.482, "mean_absolute_difference_as_percent_of_the_mean_size": 9.5, "mean_absolute_difference_in_changes_between_members_as_percent_of_their_mean_size": 52.0}}}, {"quantity": "the mean surface stress, in N/m", "methods_and_checks": ["Single points, in VASP unless another code is named, on r²SCAN+rVV10 structures that the learned potential PET-MAD searched, at 0 K with static nuclei. One-shot HSE06 is HSE06's energy and levels on r²SCAN+rVV10's orbitals, without self-consistency. It hasn't been checked against measurements. A search with twice the effort, from another seed, found a lower form, by over 0.02 J/m², in 0 of 40 bare films that keep their phase. The largest gain was 0.00 J/m², or 0% of their mean surface energy. The records give the forms so found, but a film with no such start may have missed as much."], "members": [{"member": "AlN", "r²SCAN+rVV10": 6.16}, {"member": "GaN", "r²SCAN+rVV10": 4.28}, {"member": "ZnO", "r²SCAN+rVV10": 4.17}, {"member": "MgO", "r²SCAN+rVV10": 3.51}]}]}